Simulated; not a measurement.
{"material": "amorphous Sb₃₅Ag₁₅Se₅₀", "nominal_atomic_percent": {"Ag": 15.0, "Sb": 35.0, "Se": 50.0}, "how_its_cells_were_made": "The learned potential PET-MAD-S 1.6 cooled 6 melts of about 100 atoms (starting temperature 1100 K) at 8.6 to 8.9 K/ps, under 1 GPa and with its pressure corrected to DFT's, to 45% of their starting temperature, and then to 300 K in a few ps. VASP, in r²SCAN+rVV10 without spin, then relaxed each glass's atoms and volume at 0 K. The melts were cooled under a load, which was chosen to bring six trial glasses near their measured densities. So fast a quench leaves more disorder than a real glass has, and the composition may really crystallise or unmix.", "cell": "Number 2 of 6. One cell's values scatter about the glass's.", "atoms_in_the_cell": {"Ag": 15, "Sb": 35, "Se": 50}, "structure": {"method": "A learned potential's quench, last relaxed in r²SCAN+rVV10 by our DFT code.", "cubic_cell_side_angstrom": 14.054, "positions_angstrom": {"Ag": [[13.91, 13.36, 4.94], [8.47, 9.12, 13.08], [8.87, 6.89, 6.8], [3.1, 3.49, 2.35], [9.23, 3.25, 12.19], [1.76, 0.91, 1.92], [6.33, 7.41, 9.69], [6.36, 11.08, 13.2], [3.05, 7.39, 6.09], [3.46, 5.89, 0.59], [7.16, 4.67, 3.24], [1.55, 2.18, 6.88], [5.97, 10.92, 3.32], [8.77, 9.65, 1.85], [3.79, 13.75, 0.38]], "Sb": [[2.45, 9.92, 0.38], [9.28, 12.17, 10.43], [8.79, 0.76, 3.9], [10.73, 0.51, 7.42], [3.74, 8.07, 12.56], [10.42, 6.33, 10.3], [13.58, 10.54, 11.88], [6.09, 7.12, 3.92], [0.95, 10.25, 8.25], [7.37, 13.76, 0.82], [13.68, 4.47, 9.4], [0.26, 5.17, 3.03], [4.99, 3.66, 5.28], [5.53, 4.53, 12.05], [12.46, 3.97, 5.58], [9.85, 6.64, 3.49], [11.25, 6.64, 13.95], [0.56, 13.71, 9.61], [4.14, 3.96, 8.04], [4.25, 13.66, 3.83], [0.27, 7.97, 2.35], [0.97, 4.68, 0.15], [0.83, 9.93, 4.42], [7.45, 10.33, 7.42], [4.28, 11.07, 6.86], [12.59, 2.8, 0.42], [6.94, 1.35, 9.8], [7.69, 6.17, 0.7], [2.01, 7.65, 10.25], [11.29, 9.82, 6.54], [3.59, 11.72, 10.4], [3.42, 1.95, 11.13], [12.63, 12.9, 1.54], [12.36, 13.1, 11.34], [8.65, 3.79, 6.78]], "Se": [[6.28, 6.08, 6.31], [13.47, 0.12, 13.46], [13.78, 6.82, 13.31], [2.9, 1.77, 4.56], [6.6, 8.46, 0.86], [3.96, 7.61, 8.58], [12.7, 6.85, 9.14], [5.22, 9.78, 11.23], [13.36, 1.68, 2.55], [4.54, 11.36, 0.98], [6.89, 2.32, 12.39], [9.48, 1.19, 1.38], [12.55, 11.01, 8.54], [1.85, 5.08, 10.69], [10.68, 8.43, 11.88], [11.39, 4.43, 11.82], [1.81, 11.91, 12.31], [11.34, 6.37, 5.76], [3.39, 5.43, 4.25], [5.99, 1.2, 2.74], [13.56, 0.56, 7.4], [9.2, 3.41, 4.23], [8.16, 12.07, 2.64], [4.68, 13.7, 11.7], [5.66, 4.52, 0.77], [0.94, 12.5, 2.58], [0.61, 4.66, 6.89], [11.31, 0.51, 4.91], [11.12, 8.42, 2.0], [3.63, 1.41, 8.4], [11.1, 3.2, 7.86], [5.57, 13.17, 6.04], [0.87, 1.8, 11.04], [4.18, 9.64, 4.74], [12.42, 10.94, 4.5], [12.64, 10.54, 0.19], [8.31, 8.56, 4.53], [7.98, 1.26, 7.02], [3.09, 2.15, 0.05], [0.49, 8.33, 6.51], [8.59, 8.54, 8.84], [9.45, 11.68, 6.43], [6.55, 4.01, 9.19], [9.42, 0.77, 10.57], [7.45, 6.24, 11.9], [1.85, 12.15, 6.66], [2.94, 7.93, 2.11], [8.84, 11.84, 12.96], [11.83, 4.88, 2.04], [6.9, 12.1, 9.31]]}}, "density": {"method": "The volume that VASP's r²SCAN+rVV10 gave after the learned potential's quench.", "known_error": "It was about 4% under the measured density in 32 chalcogenide glasses and films.", "g_per_cm3": 5.88}, "thermal_conductivity": {"method": "Calculated by the harmonic theory of Allen and Feldman, in r²SCAN+rVV10 without spin, by our plane-wave PAW DFT code. That relaxed the cell's atoms again at its volume, to 0.003 eV/Å, and found its force constants by perturbation theory, at 420 eV and Γ. They were interpolated to 4×4×4 wavevectors, with the long-ranged forces of the Born charges. A mode's diffusivity sums its couplings to the others by the heat flux, and we gave that sum's delta function a Gaussian's standard deviation of 0.32 meV, which is four spacings of the lower half of the modes. The modes have Bose–Einstein statistics, and the structure is frozen at every temperature. Anharmonicity, the long free paths of sound waves, any electrons' heat and a film's interfaces are left out.", "known_error": "It usually reads low, and it failed its check on changes. For about 35 chalcogenide glasses and films at room temperature, it gave a median of about 0.75 of the measured value, and 0.6 to 1.15 for eight in ten. Most bulk selenides read about 0.7, as did Ge₂Sb₂Te₅, the best-measured film, while one laboratory's films and two Te-rich glasses mostly read high. It followed the changes among bulk Ge–Ga–Se glasses, but among like tellurides it did worse than assuming none. Other temperatures are unchecked, and many such glasses soften or crystallise below 600 K.", "cautions": ["Some of these results are doubtful; see the notes after them."], "at_300_k_w_per_m_k": 0.188, "along_x_y_and_z_at_300_k_w_per_m_k": [0.177, 0.185, 0.201], "by_temperature_w_per_m_k": {"100 K": 0.169, "150 K": 0.18, "200 K": 0.184, "250 K": 0.187, "300 K": 0.188, "400 K": 0.189, "500 K": 0.19, "600 K": 0.19}, "notes_on_the_results": {"cautions": ["In this cell, some interpolated modes away from Γ are imaginary, and are left out."]}}, "dielectric_response": {"method": "Perturbation theory in r²SCAN+rVV10 by our DFT code, on one shifted k-point, with the ions' part from the harmonic modes at Γ. One soft mode can dominate that part in a cell.", "known_error": "These weren't checked against measurements, and defect levels in a quenched cell's gap can inflate them. In 99 chalcogenide cells the electronic constant was a median 6% above that of a method in VASP, and the static one 9%. In this cell, the program warned that the k-points may be too few for this response.", "electronic_dielectric_constant": 14.3, "static_dielectric_constant": 36.4, "mean_born_charges_e": {"Ag": 1.1, "Sb": 2.89, "Se": -2.35}}, "run_times": ["r²SCAN+rVV10 relaxation, perturbation theory with a field and Allen–Feldman sums in our DFT code (100 atoms): 3,752 s on 16 vCPUs (AMD EPYC)."]}